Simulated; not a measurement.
{"formula": "Fe4Zn", "space_group": "Fmmm", "property": "magnetocrystalline anisotropy and orbital moments", "method": {"name": "r²SCAN with spin–orbit coupling, in the projected form, by second variation, summed by tetrahedra", "program": "dft", "known_error": "On 20 ferromagnetic metals in our tests, given their measured structures and orders, it had the measured easy direction for 16 and the anisotropy constant within a factor of two for 10, but another order can reverse its sign. r²SCAN has no unique form for spins that can tilt. On 60 random magnets with small cells, in the DFT code but with smearing, older PAW data and coarser k-meshes, the spin–orbit part in its multicollinear form, which we trust less, differed from the projected form's by a median of 21%, and had the other sign for 6. In the projected form, second variation came within 10% of self-consistent runs for 56 of the 58 of those that had both."}, "notes": ["These values belong to the calculated collinear order, which may well not be the real one, and another order would have others.", "The anisotropy field is 2K/M, the magnetic hardness is √(K/μ₀M²), and the bound on the energy product is for a coercivity as large as that field.", "The anisotropy is for 0 K, and includes the dipolar energy. We haven't tested the orbital moments against measurements.", "An element's sites are numbered as they come in the structure.", "The remaining notes are on the crystal's structure and ground state.", "r²SCAN puts the magnetic metals Cr, Fe and Co too low in energy beside many of their compounds, so one that has been made can seem unstable, most of all where that element is among its competing phases.", "r²SCAN can give a metal moments that are too large, or that the real one lacks, and can choose the wrong order."], "caution": "The crystal's structure or ground state is in some doubt; see the notes after the results.", "structure": {"cell": {"a": 2.98, "b": 3.982, "c": 20.367}, "sites": [["Fe", "8i", 0, 0, 0.2007], ["Fe", "8i", 0, 0, 0.397], ["Zn", "4a", 0, 0, 0]], "relaxed_in": "r²SCAN", "starting_structure": "a calculated one, made by putting other elements into a structure from the Materials Project or the Crystallography Open Database and relaxing it with the learned potential PET-OMat"}, "values": {"anisotropy_constant_MJ_per_m3": 0.51, "anisotropy_energy_meV_per_magnetic_atom": 0.048, "easy_axis": "c", "hard_axis": "b", "direction_is_clear_of_the_k_point_error": true, "anisotropy_field_T": 0.62, "magnetic_hardness_parameter": 0.39, "bound_on_the_energy_product_kJ_per_m3": 708, "spin_magnetisation_T": 2.05, "orbital_moments_μB": {"spins along c": {"Fe1": 0.047, "Fe2": 0.049, "Zn": -0.001}, "spins along a": {"Fe1": 0.047, "Fe2": 0.049, "Zn": -0.002}}}, "ground_state": {"method": "r²SCAN", "program": "dft", "energy_above_hull_meV_per_atom": 9, "magnetic_order": "ferromagnetic", "kind_of_order_is_decided_in_this_method": false}, "notes_on_the_results": {"notes": ["Spin–orbit coupling is added to the collinear state by second variation. In r²SCAN the spin moments within atomic spheres are Fe1 2.82, Fe2 2.80, Zn −0.06 μB.", "The easiest direction is c. Spins along a cost 0.048 meV per magnetic atom more, and along b, the hardest, 0.062. The barrier between the first two is K = 0.51 MJ/m³, to within about 0.02 from the k-points and how they are summed.", "In meV per magnetic atom, the energy along a less that along c is made of +0.082 from spin–orbit coupling in second variation with smearing, +0.004 from removing the smearing and −0.038 from the dipolar fields between the atoms (without a sample's shape). Half the change in each element's spin–orbit energy is Fe +0.079, Zn +0.003. That splits what two elements cause together equally between them, and would add up to the first part if second order were exact.", "Orbital moments are means over a site's atoms, projected on orthogonalised (Löwdin) atomic orbitals, in second variation, and positive where parallel to the atom's spin.", "The dipolar part is summed over the spin density of the run without spin–orbit coupling. It leaves out each atom's field on itself, taking an atom to be all the points that lie nearest to it. With touching spheres as the atoms, it would be −0.037 meV per magnetic atom, in place of −0.038.", "In its projected form, r²SCAN sees the spin density only along the direction that is being tested, so a tilt of the spins away from that direction has no exchange field.", "The finest k-mesh has 5,400 points. The directions' energies are summed on it by tetrahedra, which have no smearing but converge more slowly with the k-mesh. The density, the spin and orbital moments and the elements' shares have a Gaussian smearing of 0.1 eV. The PAW data and the cutoff, of 561 eV, are the defaults of the DFT code.", "The remaining notes are on the crystal's structure and ground state.", "The magnetic order is undecided, since the lowest states are too close to rank with confidence."]}, "run_times": {"this_property": ["r²SCAN single point (5 atoms, 675 k-points, spin-polarised): 33 s on 4 vCPUs (Intel Xeon).", "NumPy and SciPy, dipolar sum over the spin density: 4 s on 4 vCPUs (Intel Xeon).", "r²SCAN single point with force-theorem magnetic anisotropy, continued from the converged state (5 atoms, 675 k-points, 5,400-point k-mesh for the non-self-consistent bands, spin-polarised): 4.8 min on 4 vCPUs (Intel Xeon).", "Together these used 22 vCPU-minutes."]}}